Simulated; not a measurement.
{"formula": "U2Ir2In", "space_group": "P4/mbm", "property": "Mössbauer parameters", "of": {"nucleus": "193Ir"}, "method": {"name": "r²SCAN", "program": "dft", "known_error": "These runs use the DFT code's usual PAW data, as the ground state did."}, "notes": ["The hyperfine field rests on the calculated magnetic order, leaves out its orbital and dipolar parts, which can be as large, and isn't given as a value. It has hardly been tested at this nucleus, and may be several times off.", "Spin–orbit coupling is left out, which can move the gradients at and beside U, Ir and In. In our tests it moved some heavy elements' by next to nothing, and Bi's in Bi₂Se₃ by over half.", "The gradients are those of the magnetic state, whose order, uneven filling of the orbitals or slight distortion can give a site a gradient or an asymmetry that the structure's symmetry forbids.", "The remaining notes are on the crystal's structure and ground state.", "A partly filled 5f shell has several states in r²SCAN, and a calculation can end in one that is up to 0.1 eV per atom above the lowest, with another gap and another ranking of the magnetic orders. In our tests, r²SCAN's volumes for metals with moments on uranium ran from 4% too small to 7% too large.", "DFT can miss strong correlation in the 5f bands of uranium, so the real states at the Fermi level may be quite different.", "r²SCAN can give a metal moments that are too large, or that the real one lacks, and can choose the wrong order."], "caution": "The crystal's structure or ground state is in some doubt; see the notes after the results.", "structure": {"cell": {"a": 7.664, "c": 3.604}, "sites": [["U", "4g", 0.1661, 0.6661, 0], ["Ir", "4h", 0.3619, 0.8619, 0.5], ["In", "2b", 0, 0, 0.5]], "relaxed_in": "r²SCAN", "starting_structure": "a calculated one from the Materials Project"}, "values": {"sites": {"Ir": {"isomer_shift_mm_per_s": 2.53, "quadrupole_splitting_mm_per_s": -4.81, "Vzz_1e21_V_per_m2": -28.3, "asymmetry": 0.8, "Vzz_axis": "at right angles to c", "contact_hyperfine_field_T": null}}}, "ground_state": {"method": "r²SCAN", "program": "dft", "energy_above_hull_meV_per_atom": 0, "magnetic_order": "antiferromagnetic", "kind_of_order_is_decided_in_this_method": false}, "notes_on_the_results": {"notes": ["The parameters are for atoms at rest. Velocities are for the γ ray of 73 keV. The splitting has the sign of eQVzz, for the ground level's tabulated quadrupole moment Q of +751 mb (Stone, IAEA, INDC(NDS)-0833, 2021).", "At Ir the calculation gives a contact hyperfine field of zero.", "By Löwdin's projections in the DFT code, Ir's d orbitals hold 7.90 electrons, and dxy + dx²−y² − (dxz + dyz)/2 − dz² is −0.04, with z along the axis of Vzz. These counts move charge from anions to cations, so they compare only between sites with like neighbours, and to about 0.03 electron. A positive imbalance makes Vzz more positive, but uneven p orbitals, which aren't counted, often outweigh it.", "The isomer shift is against Ir metal, from the density at the nucleus by a straight line that is fitted to the measured shifts of 7 sites. So few sites make the known error itself unsure, and five of them are complex ions, which we calculated in salts of our own choice.", "The remaining notes are on the crystal's structure and ground state.", "The ground state's moments on uranium are the spins alone, without the orbital moments that spin–orbit coupling brings. The real moments on uranium, and their order, may be quite different, and in many such metals they vanish.", "The magnetic order is undecided, since the lowest states are too close to rank with confidence.", "In its magnetic order, a distortion shifts atoms by up to 0.01 Å, which is averaged out in the structure that is given."]}, "run_times": {"this_property": ["r²SCAN single point with electric field gradients, 2 runs (20 atoms, 500 k-points, spin-polarised): 6.8 to 8.9 min each on 16 vCPUs (Intel Xeon).", "r²SCAN search for the lowest filling of the orbitals with electric field gradients (20 atoms, 500 k-points, spin-polarised): 21 min on 16 vCPUs (Intel Xeon).", "r²SCAN single point with electric field gradients on a coarser k-mesh as a check, 2 runs (20 atoms, 256 k-points, spin-polarised): 1.9 to 4.4 min each on 16 vCPUs (Intel Xeon).", "r²SCAN search for the lowest filling of the orbitals with electric field gradients on a coarser k-mesh as a check (20 atoms, 256 k-points, spin-polarised): 10 min on 16 vCPUs (Intel Xeon).", "r²SCAN single point (20 atoms, 256 k-points, spin-polarised): 1.8 min on 16 vCPUs (AMD EPYC).", "Together these used 15 vCPU-hours."]}}